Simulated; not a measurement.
{"series": "Ions by the loss of Cl from GaCl₃₋ₙ(NH2)ₙ, in the gas", "what_changes": "the number of Cl ligands that NH2 replaces, n", "about": "These values are gathered from the members' own records, and the series may have further members that aren't given here. A pair of members is compared in the methods that have both. The methods disagree on it if two put it in opposite orders, each by more than any stated margin, and it's otherwise too close to tell if one is within that margin. Signs are counted likewise. A percentage is null where the mean size is within the margin. Agreement between methods doesn't show that they're right.", "quantities": [{"quantity": "the threshold at 0 K of dissociative attachment, with the electron on what is lost, in eV", "methods_and_checks": ["A threshold is the least energy that an electron has to bring for the parts at rest, with no barrier or resonance calculated, and a negative one means that the step gives out energy. Single points in PySCF, in a triple-zeta basis with diffuse functions (quadruple zeta for CCSD(T)), on ωB97X-D3(BJ) structures, with a shared spin–orbit shift and, unless the value is vertical, zero-point energy. A member may never have been made. Each ion has the lowest form that any start reached. Other isomers weren't searched for, and may lie lower. Thresholds of attachment aren't checked against measurements."], "members": [{"member": "e⁻ + GaCl2(NH2) → GaCl(NH2) + Cl⁻", "ωB97M-V": 0.76, "PBE0-D3(BJ)": 0.77, "r²SCAN-D4": 0.72, "B2GP-PLYP-D3(BJ)": 0.81, "CCSD(T)": 0.85}, {"member": "e⁻ + GaCl(NH2)2 → Ga(NH2)2 + Cl⁻", "ωB97M-V": 0.99, "PBE0-D3(BJ)": 0.99, "r²SCAN-D4": 0.93, "B2GP-PLYP-D3(BJ)": 1.04, "CCSD(T)": 1.07}], "agreement": {"margin": 0.05, "all methods": {"on_each_member's_sign": {"agree": 2, "disagree": 0}, "on_each_pair's_order": {"agree": 1, "disagree": 0}}, "PBE0-D3(BJ) against ωB97M-V": {"on_each_member's_sign": {"agree": 2, "disagree": 0}, "on_each_pair's_order": {"agree": 1, "disagree": 0}, "mean_difference": 0.005, "mean_absolute_difference_as_percent_of_the_mean_size": 0.6, "mean_absolute_difference_in_changes_between_members_as_percent_of_their_mean_size": 4.3}, "r²SCAN-D4 against ωB97M-V": {"on_each_member's_sign": {"agree": 2, "disagree": 0}, "on_each_pair's_order": {"agree": 1, "disagree": 0}, "mean_difference": -0.05, "mean_absolute_difference_as_percent_of_the_mean_size": 5.7, "mean_absolute_difference_in_changes_between_members_as_percent_of_their_mean_size": 8.7}, "B2GP-PLYP-D3(BJ) against ωB97M-V": {"on_each_member's_sign": {"agree": 2, "disagree": 0}, "on_each_pair's_order": {"agree": 1, "disagree": 0}, "mean_difference": 0.05, "mean_absolute_difference_as_percent_of_the_mean_size": 5.7, "mean_absolute_difference_in_changes_between_members_as_percent_of_their_mean_size": 0.0}, "CCSD(T) against ωB97M-V": {"on_each_member's_sign": {"agree": 2, "disagree": 0}, "on_each_pair's_order": {"agree": 1, "disagree": 0}, "mean_difference": 0.085, "mean_absolute_difference_as_percent_of_the_mean_size": 9.7, "mean_absolute_difference_in_changes_between_members_as_percent_of_their_mean_size": 4.3}}}, {"quantity": "the threshold at 0 K of dissociative ionisation, in eV", "methods_and_checks": ["A threshold is the least energy that an electron has to bring for the parts at rest, with no barrier or resonance calculated, and a negative one means that the step gives out energy. Single points in PySCF, in a triple-zeta basis with diffuse functions (quadruple zeta for CCSD(T)), on ωB97X-D3(BJ) structures, with a shared spin–orbit shift and, unless the value is vertical, zero-point energy. A member may never have been made. Each ion has the lowest form that any start reached. Other isomers weren't searched for, and may lie lower. The check that follows covers only the members that are marked as within it. On 16 measured thresholds of dissociative ionisation (of halomethanes, three hydrides and three carbonyls), ωB97M-V is off by a mean of 0.25 eV (2.1%), which passes the limit of 3% that was set beforehand, as do its trends."], "members": [{"member": "e⁻ + GaCl2(NH2) → GaCl(NH2)⁺ + Cl + 2 e⁻", "ωB97M-V": 11.76, "PBE0-D3(BJ)": 11.75, "r²SCAN-D4": 11.87, "B2GP-PLYP-D3(BJ)": 11.74, "CCSD(T)": 11.83}, {"member": "e⁻ + GaCl(NH2)2 → Ga(NH2)2⁺ + Cl + 2 e⁻", "ωB97M-V": 11.16, "PBE0-D3(BJ)": 11.13, "r²SCAN-D4": 11.24, "B2GP-PLYP-D3(BJ)": 11.14, "CCSD(T)": 11.24}], "agreement": {"margin": 0.05, "all methods": {"on_each_member's_sign": {"agree": 2, "disagree": 0}, "on_each_pair's_order": {"agree": 1, "disagree": 0}}, "PBE0-D3(BJ) against ωB97M-V": {"on_each_member's_sign": {"agree": 2, "disagree": 0}, "on_each_pair's_order": {"agree": 1, "disagree": 0}, "mean_difference": -0.02, "mean_absolute_difference_as_percent_of_the_mean_size": 0.2, "mean_absolute_difference_in_changes_between_members_as_percent_of_their_mean_size": 3.3}, "r²SCAN-D4 against ωB97M-V": {"on_each_member's_sign": {"agree": 2, "disagree": 0}, "on_each_pair's_order": {"agree": 1, "disagree": 0}, "mean_difference": 0.095, "mean_absolute_difference_as_percent_of_the_mean_size": 0.8, "mean_absolute_difference_in_changes_between_members_as_percent_of_their_mean_size": 5.0}, "B2GP-PLYP-D3(BJ) against ωB97M-V": {"on_each_member's_sign": {"agree": 2, "disagree": 0}, "on_each_pair's_order": {"agree": 1, "disagree": 0}, "mean_difference": -0.02, "mean_absolute_difference_as_percent_of_the_mean_size": 0.2, "mean_absolute_difference_in_changes_between_members_as_percent_of_their_mean_size": 0.0}, "CCSD(T) against ωB97M-V": {"on_each_member's_sign": {"agree": 2, "disagree": 0}, "on_each_pair's_order": {"agree": 1, "disagree": 0}, "mean_difference": 0.075, "mean_absolute_difference_as_percent_of_the_mean_size": 0.7, "mean_absolute_difference_in_changes_between_members_as_percent_of_their_mean_size": 1.7}}}, {"quantity": "the threshold at 0 K of dissociative attachment, with the electron on what remains, in eV", "methods_and_checks": ["A threshold is the least energy that an electron has to bring for the parts at rest, with no barrier or resonance calculated, and a negative one means that the step gives out energy. Single points in PySCF, in a triple-zeta basis with diffuse functions (quadruple zeta for CCSD(T)), on ωB97X-D3(BJ) structures, with a shared spin–orbit shift and, unless the value is vertical, zero-point energy. A member may never have been made. Each ion has the lowest form that any start reached. Other isomers weren't searched for, and may lie lower. Thresholds of attachment aren't checked against measurements."], "members": [{"member": "e⁻ + GaCl2(NH2) → GaCl(NH2)⁻ + Cl", "ωB97M-V": 2.01, "PBE0-D3(BJ)": 2.09, "r²SCAN-D4": 2.11, "B2GP-PLYP-D3(BJ)": 2.07, "CCSD(T)": 2.05}, {"member": "e⁻ + GaCl(NH2)2 → Ga(NH2)2⁻ + Cl", "ωB97M-V": 3.11, "PBE0-D3(BJ)": 3.16, "r²SCAN-D4": 3.15, "B2GP-PLYP-D3(BJ)": 3.14, "CCSD(T)": 3.1}], "agreement": {"margin": 0.05, "all methods": {"on_each_member's_sign": {"agree": 2, "disagree": 0}, "on_each_pair's_order": {"agree": 1, "disagree": 0}}, "PBE0-D3(BJ) against ωB97M-V": {"on_each_member's_sign": {"agree": 2, "disagree": 0}, "on_each_pair's_order": {"agree": 1, "disagree": 0}, "mean_difference": 0.065, "mean_absolute_difference_as_percent_of_the_mean_size": 2.5, "mean_absolute_difference_in_changes_between_members_as_percent_of_their_mean_size": 2.7}, "r²SCAN-D4 against ωB97M-V": {"on_each_member's_sign": {"agree": 2, "disagree": 0}, "on_each_pair's_order": {"agree": 1, "disagree": 0}, "mean_difference": 0.07, "mean_absolute_difference_as_percent_of_the_mean_size": 2.7, "mean_absolute_difference_in_changes_between_members_as_percent_of_their_mean_size": 5.5}, "B2GP-PLYP-D3(BJ) against ωB97M-V": {"on_each_member's_sign": {"agree": 2, "disagree": 0}, "on_each_pair's_order": {"agree": 1, "disagree": 0}, "mean_difference": 0.045, "mean_absolute_difference_as_percent_of_the_mean_size": 1.8, "mean_absolute_difference_in_changes_between_members_as_percent_of_their_mean_size": 2.7}, "CCSD(T) against ωB97M-V": {"on_each_member's_sign": {"agree": 2, "disagree": 0}, "on_each_pair's_order": {"agree": 1, "disagree": 0}, "mean_difference": 0.015, "mean_absolute_difference_as_percent_of_the_mean_size": 1.0, "mean_absolute_difference_in_changes_between_members_as_percent_of_their_mean_size": 4.5}}}]}